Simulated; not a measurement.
{"formula": "Cs2In4O7", "space_group": "P-31m", "property": "orbital make-up of the electronic states", "method": {"name": "r²SCAN, with Löwdin's projections of the states", "program": "our DFT code", "known_error": "In our tests on 61 crystals, our DFT code and VASP agreed within 0.05 eV on a centre and 1 point on a share nine times in ten, but another choice of orbitals often changes a share by 10 to 60% of itself, and typically moves a centre by 0.1 eV, or by 0.3 for an early metal's d and 0.7 for a metal's p."}, "notes": ["Our DFT code projects the states on free atoms' orbitals, made orthogonal by Löwdin's method, and our own script averages over energy, so counts and shares are approximate.", "A shell's centre is the mean energy of the middle 80% of its filled states, over all its element's atoms, and its marks are the means around their 10% and 90% points. Its count includes its share of the bonds, so a formally empty shell has one too.", "What a shell has below the lowest energy that is counted, as in the 2s bands of N, O and F, is left out, so its count can be short.", "Energies are from the valence-band top, and states are counted down to −12 eV, or −17 for Cs 5p and In 5s. A shell may have gaps between its marks, so its centre is a mean and needn't be a level. Weight in a distant band can pull a mark far out, and the centre too.", "The shares of the highest filled and the lowest empty state are means over any states that are degenerate with them. Those within 0.3 eV can differ, since a flatter band nearby can outweigh that state.", "The empty d shell of Cs isn't projected on, so the other atoms' shares take in part of that weight.", "These states are calculated without spin–orbit coupling, which would split Cs 5p and In 5p.", "The remaining notes are on the crystal's structure and ground state.", "The gap of an oxide of Zn, Cd, In or tetravalent Sn in r²SCAN is often half the real one."], "caution": "Some of these results are doubtful; see the notes after them.", "values": {"filled_shells": {"Cs 5p": {"electrons_per_atom": 5.9, "centre_eV": -6.92, "lower_mark_eV": -8.3, "upper_mark_eV": -5.4}, "In 5s": {"electrons_per_atom": 0.6, "centre_eV": -4.16, "lower_mark_eV": -5.3, "upper_mark_eV": -2.6}, "In 5p": {"electrons_per_atom": 0.8, "centre_eV": -2.4, "lower_mark_eV": -5.5, "upper_mark_eV": -1.0}, "O 2p": {"electrons_per_atom": 5.0, "centre_eV": -1.36, "lower_mark_eV": -3.9, "upper_mark_eV": -0.2}}, "shares_within_0.3_eV_of_the_valence_band_top_percent": {"O 2p": 95, "In 5p": 1, "the rest": 5}, "shares_within_0.3_eV_of_the_conduction_band_bottom_percent": {"In 5s": 36, "O 2p": 18, "In 5p": 2, "the rest": 44}, "shares_of_the_highest_filled_state_percent": {"O 2p": 95, "the rest": 5}, "shares_of_the_lowest_empty_state_percent": {"In 5s": 38, "O 2p": 13, "In 5p": 1, "the rest": 48}}, "structure": {"cell": {"a": 5.729, "c": 7.468}, "sites": [["Cs", "2c", "1/3", "2/3", 0], ["In", "2d", "1/3", "2/3", 0.5], ["In", "2e", 0, 0, 0.2764], ["O", "1a", 0, 0, 0], ["O", "6k", 0.353, 0, 0.3413]], "relaxed_in": "r²SCAN", "starting_structure": "a calculated one, made by putting other elements into a structure from the Materials Project or the Crystallography Open Database and relaxing it with the learned potential PET-OMat"}, "ground_state": {"method": "r²SCAN", "program": "our DFT code", "energy_above_hull_meV_per_atom": 21, "magnetic_order": "none"}, "notes_on_the_results": {"notes": ["The highest energy at which Cs 5p holds most of the states is −5.42 eV, and the next band begins 0.15 eV above that.", "The rest of the states lies in shells that aren't named, such as most elements' outer s, or in no orbital, as between the atoms. At the conduction-band bottom it is so large that the named shells are a poor description. Most metals' empty p shells aren't projected on, so their neighbours' counts and shares take in part of that weight."]}, "run_times": {"this_property": ["Our DFT code, r²SCAN single point with density of states (13 atoms, 100 k-points, 968-point k-mesh for the density of states): 16 s on 16 vCPUs (Intel Xeon)."]}}